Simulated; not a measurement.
{"formula": "MgGeO3", "space_group": "C2/c", "property": "point defect", "of": {"defect": "interstitial O"}, "method": {"name": "HSE06 supercell at one k-point, with the atoms held where r²SCAN left them after a search in PBEsol, and corrected for its size", "program": "VASP 6.6.1, with our DFT code for the band gap and the permittivities, and pydefect 0.10.1 for the correction", "known_error": "This sort of defect wasn't checked systematically, but donors' levels deeper than 0.1 eV were 0.3 eV from measured ones on average, and anion vacancies' 0.5 eV."}, "notes": ["Charges from +2 to −2 were calculated, in a supercell of 80 atoms whose images lie 10.0 Å apart. There, at one mean-value k-point, away from Γ, VASP relaxed 16 defect structures with PBEsol, and then, with r²SCAN, the best at each charge that the defect held. A relaxation stops, often at its first step in the second functional, once it is predicted to gain under 4 meV more in the first or 8 meV in the second, and that gain is counted. One that runs out of steps may have up to 50 meV left. The size correction (after Kumagai and Oba) uses a static permittivity of 7.5 to 9.0 by axis.", "Each charge's spin was chosen in PBEsol, at a k-point that splits degenerate levels, so a higher one may be the true one. Only its likeliest places were calculated, so a lower one may have been missed. Only the nearest neighbours are listed, so longer bonds may be left out.", "The remaining notes are on the crystal's structure and ground state.", "The gap in r²SCAN is typically 20 to 30% too narrow, by our tests."], "caution": "Some of these results are doubtful; see the notes after them.", "values": {"host_band_gap_eV": 4.59, "stable_charges": [1, 0, -2], "transition_levels": [{"charges": "+1/0", "above_valence_band_eV": 0.73, "below_conduction_band_eV": 3.86}, {"charges": "0/-2", "above_valence_band_eV": 2.81, "below_conduction_band_eV": 1.78}]}, "structure": {"cell": {"a": 9.604, "b": 8.931, "c": 5.163, "beta": 100.84}, "sites": [["Mg", "4e", 0, 0.0926, 0.25], ["Mg", "4e", 0, 0.7305, 0.25], ["Ge", "8f", 0.1997, 0.4052, 0.29], ["O", "8f", 0.116, 0.0904, 0.6309], ["O", "8f", 0.1172, 0.2566, 0.1182], ["O", "8f", 0.1389, 0.4302, 0.5981]], "relaxed_in": "r²SCAN", "starting_structure": "a measured one from the Crystallography Open Database"}, "ground_state": {"method": "r²SCAN", "program": "our DFT code", "energy_above_hull_meV_per_atom": 0, "magnetic_order": "none"}, "notes_on_the_results": {"notes": ["VASP then ran HSE06 on five of the defect's structures and on the perfect cell, with the atoms held. Those are the states that were stable in r²SCAN or might become so, and the hybrid hasn't tested any other charge. The valence-band top is the perfect cell's highest level, moved by r²SCAN's step from its k-point to the true top, and the gap of 4.6 eV is HSE06's by our DFT code.", "As the Fermi level rises through the gap, the defect's charge goes from +1 to 0, then −2. (+1/0) lies 0.73 eV above the valence-band top and 3.86 eV below the conduction-band bottom. (0/−2) lies 2.81 eV above the valence-band top and 1.78 eV below the conduction-band bottom. It takes more than one electron at once (negative U), and there the charge −1 lies 0.22 eV higher.", "Counting from the valence-band top, the study from r²SCAN's energies, in the same gap, has (+1/0) at 0.83 eV; (0/−2) at 2.77 eV.", "At a charge of −2, it has 2 Ge at 1.82 Å and 1 Mg at 1.98 Å. At a charge of 0, it has 1 O at 1.56 Å, and one O atom has moved 0.8 Å away from it. At a charge of +1, with one unpaired electron and 79% of the atoms' spin on two O, it has 1 O at 1.38 Å.", "At a charge of +1, HSE06 leaves a force of 1.8 eV/Å, net of any in the perfect cell, on an atom, so that state might gain up to some tenths of an eV by relaxing.", "In the study in r²SCAN, the last hole at a charge of +1 is bound hardly more deeply, if at all, than one that traps itself in the perfect crystal, which gains 0.70 eV with its self-interaction avoided. So it may belong or pass to the host, and that charge may not be stable. HSE06 often makes so wide a gap too narrow, by a few tenths of an eV or, in the widest, by over 2 eV, so levels may lie further from one edge or both than is given, and one just inside the true gap may be missed."]}, "run_times": {"this_property": ["Our DFT code, r²SCAN single point (20 atoms, 48 k-points): 9 s on 4 vCPUs (AMD EPYC).", "Our DFT code, HSE06 single point with band energies (20 atoms, 30 k-points, bands at 1 k-point): 48 s on 16 vCPUs (AMD EPYC).", "Our DFT code, r²SCAN single point with band energies (20 atoms, 90 k-points, bands at 4 k-points): 15 s on 4 vCPUs (AMD EPYC).", "Our DFT code, r²SCAN DFPT Γ-point phonons, permittivity and Born charges with their ground state (20 atoms, 48 k-points, further k-points of its own for the field's response): 42 s on 16 vCPUs (AMD EPYC).", "pydefect, finite-size charge corrections, 19 runs: 1 to 3 s each on 4 vCPUs, summing to 38 s.", "Its runs, timed or not, include those on the perfect crystal, and the semilocal search for the defect's structures."]}}